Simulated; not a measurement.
{"formula": "Cu6TaNbSe8", "space_group": "F-43m", "property": "point defect", "of": {"defect": "Ti on Nb's site"}, "method": {"name": "r²SCAN supercell at one k-point, searched from several starting structures in PBEsol, corrected for its size, and set against HSE06's band edges", "program": "VASP 6.6.1, with our DFT code for the band edges and the permittivity, and pydefect 0.10.1 for the correction", "known_error": "Twenty-four acceptors' levels were 0.26 eV from measured ones on average, and mostly too deep; formation energies were 0.5 eV off for Schottky and Frenkel pairs, nearly all in halides, and a like calculation of neutral oxygen vacancies was 0.8 eV off."}, "notes": ["Where Ti has a partly filled d or f shell, its levels are less sure, since r²SCAN misplaces such a shell.", "Only the nearest neighbours are listed, so longer bonds may be left out.", "The remaining notes are on the crystal's structure and ground state.", "r²SCAN puts Cu's and Ag's filled d levels too high, so such a compound's gap is typically 0.6 to 1.1 eV too narrow, and can close."], "caution": "Some of these results are doubtful; see the notes after them.", "structure": {"cell": {"a": 11.33}, "sites": [["Cu", "24f", 0.2503, 0, 0], ["Ta", "4a", 0, 0, 0], ["Nb", "4b", 0.5, 0.5, 0.5], ["Se", "16e", 0.1245, 0.1245, 0.1245], ["Se", "16e", 0.6247, 0.6247, 0.6247]], "relaxed_in": "r²SCAN", "starting_structure": "a calculated one from the Materials Project"}, "values": {"host_band_gap_eV": 2.3, "stable_charges": [0, -1], "further_charges_may_be_stable": true, "transition_levels": [{"charges": "0/-1", "above_valence_band_eV": null, "below_conduction_band_eV": null}], "formation_energy_with_fermi_level_at_valence_band_top_eV": {"0": null, "-1": 0.76}, "formation_energy_with_fermi_level_in_mid_gap_eV": -0.39, "growth_for_these_energies": {"favours_the_defect": "most", "chemical_potentials_from_elements_at_0_K_eV": {"Ti": -3.9, "Nb": -3.65}, "in_equilibrium_with": ["solid Cu₃TaSe₄ from the Materials Project", "solid Cu₃TiSe₄ from OQMD"]}, "unpaired_electrons": {"0": 1, "-1": 0}}, "ground_state": {"method": "r²SCAN", "program": "our DFT code", "energy_above_hull_meV_per_atom": 0, "magnetic_order": "none"}, "notes_on_the_results": {"notes": ["Charges from +3 to −1 were calculated, in a supercell of 64 atoms whose images lie 11.3 Å apart. There, at one mean-value k-point, away from Γ, VASP relaxed 15 defect structures with PBEsol, and then, with r²SCAN, the best at each charge that the defect held. A relaxation stops, often at its first step in the second functional, once it is predicted to gain under 4 meV more in the first or 8 meV in the second, and that gain is counted. One that runs out of steps may have up to 50 meV left. The size correction (after Kumagai and Oba) uses a static permittivity of 7.0.", "Aligned by the mean electrostatic potential, HSE06's valence-band top lies 0.51 eV below r²SCAN's, and its conduction-band bottom 0.17 eV above r²SCAN's, whose gap is 1.63 eV with the supercell's settings. These values leave out spin–orbit coupling, which narrows the ground state's gap by 0.02 eV. Unless it is said below, a deep level stays put while those edges move, so its depth changes by that edge's shift.", "At a charge of 0 the hole has a wide orbital made of the band's own states, so that hole's energy is counted from the valence-band top, and moves with it from r²SCAN to HSE06. It isn't clear whether one of its orbitals shifts with a band edge from r²SCAN to HSE06, which leaves its acceptor level (between 0.19 and 0.69 eV above the valence-band top) unsettled.", "At a charge of −1, it has 4 Se at 2.43 Å and 6 Cu at 2.82 Å, where Nb had 4 Se at 2.45 Å and 6 Cu at 2.83 Å. At a charge of 0, with one unpaired electron, it has 4 Se at 2.41 Å and 6 Cu at 2.81 to 2.84 Å, where Nb had 4 Se at 2.45 Å and 6 Cu at 2.83 Å.", "At a charge of 0 the defect can capture an electron from the conduction-band bottom, which frees 2.11 eV. Its luminescence isn't settled, since its level (0/−1) turns on whether one of its orbitals moves with a band edge, which is in doubt, so these numbers are only for information. The atoms then move, by 0.5 amu^½ Å in mass-weighted distance, and give 0.02 eV to phonons, so the emission peaks at 2.10 eV. They relax too little within the cell for the phonons' energy to be told from noise, but by a classical estimate the band is 0.07 eV wide at half its height at 300 K. The two states' parabolas cross 60.2 eV up, which is the classical barrier to capture without light. Any error in HSE06's gap passes into these energies.", "These further numbers aren't settled. At a charge of 0 the search for a trapped hole found one that is bound by 0.47 eV, but only 14% of it lies on its leading atom. The distortion that traps the hole costs 0.03 eV, so that its light would peak at 1.80 eV.", "These numbers aren't settled, and are only for information. With the Fermi level at the valence-band top, the formation energy came out at 0.58 eV at a charge of 0. Counted from the valence-band top, the runs put the level (0/−1) at 0.18 eV.", "With the Fermi level at the valence-band top, the formation energy is 0.87 eV at a charge of +1. By these runs that charge is never stable, and in a larger cell the defect may not keep it.", "With the Fermi level less than 1.54 eV below the conduction-band bottom its energy is below zero, so it would form until it had pushed the Fermi level back."]}, "run_times": {"this_property": ["Our DFT code, r²SCAN single point (16 atoms, 3×3×3 k-mesh): 14 s on 4 vCPUs (AMD EPYC).", "Our DFT code, HSE06 single point with band energies (16 atoms, 3×3×3 k-mesh, bands at 1 k-point): 56 s on 16 vCPUs (AMD EPYC).", "Our DFT code, r²SCAN single point with band energies (16 atoms, 4×4×4 k-mesh, bands at 4 k-points): 25 s on 4 vCPUs (AMD EPYC).", "Our DFT code, r²SCAN DFPT Γ-point phonons, permittivity and Born charges with their ground state (16 atoms, 4×4×4 k-mesh, further k-points of its own for the field's response): 63 s on 16 vCPUs (AMD EPYC).", "pydefect, finite-size charge corrections, 25 runs: 2 to 4 s each on 4 vCPUs, summing to 62 s.", "Its runs, timed or not, include those on the perfect crystal, and any on an element, but not those behind its hull of competing phases."]}}